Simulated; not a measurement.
{"formula": "Cd3BeO4", "space_group": "Pmn2_1", "property": "relaxed structure and formation energy", "method": {"name": "r²SCAN", "program": "dft", "known_error": "On oxides and halides in our tests, it missed measured formation enthalpies by 0.07 eV per atom and volumes by 1% on average. Its competing phases and elements may have used any of our builds. Put on one zero, their energies agreed within 0.13 meV per atom in nine of ten, but about one magnetic run in fifty ended in another state."}, "notes": ["A learned potential took the relaxation's first steps, and DFT finished it. No distortion of lower symmetry was looked for, except any that an order of spins or orbitals brings, so the crystal may be unstable against one.", "The hull is built from a list of measured and predicted phases of these elements, in the same method. Most of those were relaxed by a learned potential and then loosely by DFT, which in a few left the potential's cell as it was.", "A label such as Cd1 counts that element's sites, in the structure's order.", "The formation energy is relative to hcp Cd, hcp Be and O₂ molecules.", "Our list of phases has no other structure of this formula, so none was compared.", "The gap of an oxide of Zn, Cd, In or tetravalent Sn in r²SCAN is often half the real one."], "values": {"formation_energy_eV_per_atom": -1.58, "energy_above_hull_meV_per_atom": 107, "cohesive_energy_eV_per_atom": 3.88, "band_gap_eV": 0.86, "gap_is_direct": true, "least_direct_gap_eV": 0.86, "density_g_per_cm3": 6.46, "volume_Å3_per_atom": 13.17, "magnetic_order": "none", "dimensions_of_bonding": 3, "is_polar": true, "nearest_neighbours_Å": {"Be–O": 1.64, "Cd–O": 2.17}, "neighbours": {"Cd1": "4 O (1 at 2.18, 1 at 2.21 and 2 at 2.23 Å) [CdO₄ tetrahedron, angles 106 to 122°]", "Cd2": "4 O at 2.17 to 2.21 Å [CdO₄ tetrahedron, angles 103 to 117°]", "Be": "4 O (1 at 1.64, 1 at 1.66 and 2 at 1.68 Å) [BeO₄ tetrahedron]", "O1": "1 Be at 1.66 Å and 3 Cd (2 at 2.20 and 1 at 2.21 Å)", "O2": "1 Be at 1.64 Å and 3 Cd (2 at 2.17 and 1 at 2.18 Å)", "O3": "1 Be at 1.68 Å and 3 Cd (1 at 2.19, 1 at 2.21 and 1 at 2.23 Å)"}, "shortest_distances_of_other_pairs_Å": {"Cd–Cd": 3.24, "Cd–Be": 3.27}, "lowest_mixture_of_other_formulas": [{"formula": "CdO", "space_group": "Fm-3m", "share_of_atoms": 0.75, "formation_energy_eV_per_atom": -1.257, "structure_is_from": "the Materials Project"}, {"formula": "BeO", "space_group": "P6_3mc", "share_of_atoms": 0.25, "formation_energy_eV_per_atom": -2.978, "structure_is_from": "the Materials Project"}], "energy_above_that_mixture_meV_per_atom": 107}, "structure": {"cell": {"a": 6.666, "b": 5.839, "c": 5.415}, "sites": [["Cd", "2a", 0, 0.1474, 0], ["Cd", "4b", 0.2449, 0.3259, 0.4961], ["Be", "2a", 0, 0.8228, 0.4931], ["O", "2a", 0, 0.0914, 0.5959], ["O", "2a", 0, 0.818, 0.1909], ["O", "4b", 0.2081, 0.6884, 0.5922]], "relaxed_in": "r²SCAN", "before_relaxation": {"source": "a calculated one from the Alexandria database", "space_group": "Pmn2_1", "cell": {"a": 6.75, "b": 5.916, "c": 5.507}, "sites": [["Cd", "2a", 0, 0.1467, 0], ["Cd", "4b", 0.2454, 0.3259, 0.4965], ["Be", "2a", 0, 0.8229, 0.4941], ["O", "2a", 0, 0.0905, 0.5966], ["O", "2a", 0, 0.8179, 0.1941], ["O", "4b", 0.2071, 0.6889, 0.5933]]}}, "notes_on_the_results": {"notes": ["Through its 4 O, each Cd shares corners with 8 Cd (Cd–O–Cd 96 to 105°) and 4 Be. Through its 4 O, Be shares corners with 12 Cd.", "No moments survive from a start with parallel spins.", "The band gap is direct, at Γ."]}, "run_times": {"relaxation_and_ground_state": ["The learned potential PET-MAD, first guess at the structure, which DFT may not use (16 atoms): 12 s on 4 vCPUs (AMD EPYC).", "r²SCAN single point, 3 runs (16 atoms): from 15 s (48 k-points, spin-polarised) to 29 s (256 k-points) on 4 vCPUs (AMD EPYC), summing to 69 s.", "r²SCAN relaxation (16 atoms, 96 k-points, 5 steps): 10 s on 16 vCPUs (AMD EPYC).", "r²SCAN single point with band energies (16 atoms, 120 k-points, bands at 138 k-points): 16 s on 16 vCPUs (AMD EPYC).", "r²SCAN single point with band energies (16 atoms, 120 k-points, bands at 4 k-points): 17 s on 4 vCPUs (AMD EPYC).", "Together these used 13 vCPU-minutes."]}}